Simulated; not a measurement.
{"formula": "C14H19N", "space_group": "P-1", "property": "effective masses", "method": {"name": "r²SCAN+rVV10 without spin–orbit coupling or phonons, as the bare bands' conductivity masses, averaged over each edge's carriers at 300 K", "program": "The DFT code and BoltzTraP2 26.3.1"}, "notes": ["A carrier's mass is the harmonic mean over directions.", "The distance to the next band is the least at one k-point, among the states within 0.1 eV of the edge.", "Values are capped at 50 mₑ. A heavier mass is only rough, and the interpolation's noise can make it far too light.", "Coordinates of k are in the reciprocal axes of the conventional cell.", "The remaining notes are on the crystal's structure and ground state.", "In a crystal of molecules, the gap in r²SCAN+rVV10 was typically 35 to 45% narrower than by G₀W₀ in our tests."], "structure": {"cell": {"a": 5.813, "b": 8.795, "c": 10.46, "alpha": 84.93, "beta": 82.47, "gamma": 80.16}, "sites": [["C", "2i", 0.0179, 0.0883, 0.1444], ["C", "2i", 0.0824, 0.5856, 0.7956], ["C", "2i", 0.0958, 0.7152, 0.5645], ["C", "2i", 0.1366, 0.1514, 0.2463], ["C", "2i", 0.1632, 0.3192, 0.206], ["C", "2i", 0.2051, 0.6444, 0.8983], ["C", "2i", 0.2223, 0.8159, 0.8717], ["C", "2i", 0.2227, 0.5977, 0.6598], ["C", "2i", 0.2359, 0.6936, 0.3268], ["C", "2i", 0.2634, 0.7445, 0.4452], ["C", "2i", 0.3945, 0.717, 0.2178], ["C", "2i", 0.3881, 0.1554, 0.6558], ["C", "2i", 0.4178, 0.207, 0.7739], ["C", "2i", 0.4538, 0.82, 0.4528], ["H", "2i", 0.0036, 0.967, 0.1713], ["H", "2i", 0.0461, 0.337, 0.4665], ["H", "2i", 0.0687, 0.4641, 0.8224], ["H", "2i", 0.0974, 0.069, 0.4361], ["H", "2i", 0.1035, 0.6263, 0.993], ["H", "2i", 0.0874, 0.6361, 0.32], ["H", "2i", 0.1328, 0.0905, 0.0524], ["H", "2i", 0.2632, 0.3643, 0.2716], ["H", "2i", 0.2622, 0.3254, 0.1095], ["H", "2i", 0.2611, 0.4856, 0.6172], ["H", "2i", 0.3011, 0.8576, 0.9487], ["H", "2i", 0.2436, 0.0939, 0.6488], ["H", "2i", 0.3097, 0.081, 0.2518], ["H", "2i", 0.3396, 0.8322, 0.7825], ["H", "2i", 0.2953, 0.187, 0.859], ["H", "2i", 0.38, 0.5755, 0.9024], ["H", "2i", 0.3936, 0.63, 0.6675], ["H", "2i", 0.3697, 0.6766, 0.1263], ["H", "2i", 0.4759, 0.8608, 0.5447], ["N", "2i", 0.0031, 0.8613, 0.6248]], "relaxed_in": "r²SCAN+rVV10", "starting_structure": "a measured one from the Crystallography Open Database"}, "values": {"electron_mass_mₑ": 5.1, "electron_masses_by_direction_mₑ": {"along a": 2.0, "at 17° from the normal to the ac plane": 22, "at 19° from c": 34}, "electron_density_of_states_mass_mₑ": 8.6, "effective_density_of_conduction_states_at_300_K_per_cm3": 6.4e+20, "conduction_bottom_at": "zone-boundary point k = (0.5, 0, 0)", "distance_to_the_next_conduction_band_eV": 0.06, "hole_mass_mₑ": 12, "hole_masses_by_direction_mₑ": {"at 9° from b": 5.0, "at 9° from the normal to the ab plane": 39, "at 8° from the normal to the bc plane": "over 50"}, "hole_density_of_states_mass_mₑ": 12, "effective_density_of_valence_states_at_300_K_per_cm3": 1e+21, "valence_top_at": "zone-boundary point k = (0.5, 0.5, 0.5)", "distance_to_the_next_valence_band_eV": 0.01}, "ground_state": {"method": "r²SCAN+rVV10", "program": "dft", "energy_above_hull_meV_per_atom": 105, "magnetic_order": "none"}, "notes_on_the_results": {"notes": ["Holes, whose edge lies at the zone-boundary point k = (0.5, 0.5, 0.5): 4.95 mₑ at 9° from b, 38.9 at 9° from the normal to the ab plane and 52 at 8° from the normal to the bc plane, with a harmonic mean of 12.2. Their density-of-states mass, with all bands and valleys, is 12.0 mₑ. At the edge's own wavevector, the next band lies 0.26 eV lower. Among the states within 0.1 eV of the edge, that vertical distance falls to about 0.01 eV.", "The remaining notes are on the crystal's structure and ground state.", "Its volume ends 6% smaller than in the measured structure from which it began. The calculation leaves out thermal and zero-point expansion."], "on_the_method": {"known_error": "We have no test on crystals of molecules or on bands as narrow as its electrons' and holes', whose masses depend strongly on the functional, and whose real carriers often hop as small polarons."}}, "run_times": {"this_property": ["r²SCAN+rVV10 single point with band energies, 6 runs (68 atoms, 20 k-points): from 20 s (bands at 58 k-points) to 58 s (bands at 320 k-points) on 16 vCPUs, summing to 3.5 min.", "BoltzTraP2, band interpolation and Boltzmann transport (68 atoms, 6 bands, 405 irreducible k-points): 5 s on 4 vCPUs (AMD EPYC).", "Together these used 56 vCPU-minutes."]}}